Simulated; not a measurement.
{"formula": "BaAg10In2", "space_group": "Fmmm", "property": "electric field gradients and quadrupole couplings", "method": {"name": "r²SCAN", "program": "dft", "known_error": "In our tests on 74 crystals, 83 quadrupole couplings of various elements lay typically 10% from the measured ones, and within 25% four times in five, though small ones can be far off."}, "notes": ["The gradients are for atoms at rest. Vzz is the tensor's principal value of largest size. A coupling is the size of eQVzz/h, for the isotope's tabulated quadrupole moment Q (Stone, IAEA, INDC(NDS)-0833, 2021). A site's number counts its element's sites in the structure's order.", "Spin–orbit coupling is left out, which can move the gradients at and beside In. In our tests it moved some heavy elements' by next to nothing, and Bi's in Bi₂Se₃ by over half."], "caution": "Some of these results are doubtful; see the notes after them.", "structure": {"cell": {"a": 5.642, "b": 13.339, "c": 14.27}, "sites": [["Ba", "4a", 0, 0, 0], ["Ag", "8e", 0.25, 0.25, 0], ["Ag", "16m", 0, 0.1133, 0.3892], ["Ag", "16m", 0, 0.1827, 0.1731], ["In", "8d", 0.25, 0, 0.25]], "relaxed_in": "r²SCAN", "starting_structure": "a guess, made by putting other elements into a known structure and scaling its cell"}, "values": {"sites": {"Ba": {"Vzz_1e21_V_per_m2": 2.05, "asymmetry": 0.52, "isotope": "137Ba", "quadrupole_coupling_size_MHz": 11.7, "highest_NQR_line_MHz": 6.11}, "Ag1": {"Vzz_1e21_V_per_m2": 10.2, "asymmetry": 0.47}, "Ag2": {"Vzz_1e21_V_per_m2": -6.31, "asymmetry": 0.05}, "Ag3": {"Vzz_1e21_V_per_m2": 4.57, "asymmetry": 0.7}, "In": {"Vzz_1e21_V_per_m2": -3.79, "asymmetry": 0.8, "Vzz_axis": "at 80° to its shortest bond (to In)", "isotope": "115In", "quadrupole_coupling_size_MHz": 70.8, "highest_NQR_line_MHz": 11.2}}}, "ground_state": {"method": "r²SCAN", "program": "dft", "energy_above_hull_meV_per_atom": 72, "magnetic_order": "none"}, "notes_on_the_results": {"notes": ["At In, a coarser mesh of k-points changes the gradient by 7%.", "By Löwdin's projections, In's p orbital along the axis of Vzz holds 0.93 electrons, and the two across it 0.86 each on average. These counts move charge from anions to cations, so they compare only between sites with like neighbours, and to about 0.03 electron. In our tests an imbalance of under 0.2 electron followed the gradient poorly.", "At Ba, Ag1, Ag2 and Ag3, a coarser mesh of k-points may change the gradient by up to a quarter, or by 0.04 × 10²¹ V/m² where it is small.", "Where the asymmetry is near 1, Vzz's sign and axis say little."]}, "run_times": {"this_property": ["r²SCAN single point with electric field gradients, 2 runs (13 atoms): 9 s (320 k-points) and 35 s (768 k-points) on 16 vCPUs.", "r²SCAN single point (13 atoms, 320 k-points): 13 s on 16 vCPUs (AMD EPYC).", "Together these used 15 vCPU-minutes."]}}